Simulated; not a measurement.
{"formula": "ZrRhCuGa", "space_group": "F-43m", "property": "plasma frequency and Fermi velocity", "method": {"name": "r²SCAN", "program": "The DFT code and BoltzTraP2 26.3.1", "known_error": "In our tests on 28 metals, its plasma frequencies missed the measured ones by 13% in the median and were mostly too high, most of all in the magnets Fe and FeSn, at 1.7 and 2.6 times the measured."}, "notes": ["BoltzTraP2 interpolated the bands from 286 irreducible k-points. The sums over the Fermi surface are at 300 K, without spin–orbit coupling. The plasma frequency is Drude's, unscreened. All electrons are taken to have one mean free path λ, which isn't calculated. Correlations that make electrons heavier are left out."], "structure": {"cell": {"a": 6.261}, "sites": [["Zr", "4a", 0, 0, 0], ["Rh", "4c", 0.25, 0.25, 0.25], ["Cu", "4d", 0.75, 0.75, 0.75], ["Ga", "4b", 0.5, 0.5, 0.5]], "relaxed_in": "r²SCAN", "starting_structure": "a calculated one from the Open Quantum Materials Database"}, "values": {"plasma_frequency_eV": 4.22, "rms_fermi_velocity_1e5_m_per_s": 4.06, "resistivity_times_mean_free_path_1e-16_ohm_m2": 11.4}, "ground_state": {"method": "r²SCAN", "program": "dft", "energy_above_hull_meV_per_atom": 105, "magnetic_order": "none"}, "notes_on_the_results": {"notes": ["On their own k-mesh, these sums have 0.64 states per eV and atom at the Fermi level."]}, "run_times": {"this_property": ["r²SCAN single point with band energies, 5 runs (4 atoms, 9×9×9 k-mesh): from 10 s (bands at 56 k-points) to 26 s (bands at 320 k-points) on 4 vCPUs (Intel Xeon), summing to 88 s.", "BoltzTraP2, band interpolation and Boltzmann transport, 3 runs (4 atoms, 4 bands): from 5 s (56 irreducible k-points) to 6 s (286 irreducible k-points) on 4 vCPUs (Intel Xeon), summing to 16 s.", "Together these used 6.9 vCPU-minutes."]}}